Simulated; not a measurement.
{"material": "amorphous SiO₂/largely crystalline HfO₂ with an oxide layer of 50% Ce and 50% Ga", "family": "dipole layers between amorphous silica and largely crystalline hafnia", "design": {"dopant": "Ce", "codopant": "Ga", "share": 50}, "added_cations_1e14_per_cm2": {"Ce": 3.63, "Ga": 3.63}, "method": "Learned potentials made this structure. NEP89 quenched the two films, and PET-MAD relaxed them, and then, with every mass set to 25 u, melted the middle of the stack at 5000 K, held it at 3200 K for 4.5 ps, cooled it to 1400 K in 9 ps and then to 100 K, and relaxed it. r²SCAN at 500 eV (PAW, Γ point, dipole correction) then relaxed it for up to 12 steps, towards 0.12 eV/Å. Atoms tagged 0 stayed where the potentials put them, and those tagged 2 moved as one body. The undoped stacks' and crystalline oxides' values were calculated beforehand in the DFT code, with the same PAW files. A threshold shift is the vacuum step of a blank, which is the same stack with a layer of HfO₂, less this stack's.", "check_against_measurements": "This method missed its check: for six elements, differences between mean shifts were 0.32 V off, where 0.25 was allowed and predicting no change gives 0.44. That supports a large change's direction, and not its size. The other quantities are unchecked. No measured shift was compared for Ce. No measured shift was compared for Ga.", "limits": "There is no silicon channel, gate metal or fixed charge, and the layer was put at the interface by hand. The potentials have no explicit long-range electrostatics. PET-MAD's energies favour large dipoles more than r²SCAN's do, so it probably exaggerates differences between layers. The slab's free faces can set its gap. The melt's height is fixed by an assumed volume for each oxide, which the added thickness mostly repeats.", "note": "This is one small glass. Its step scatters from glass to glass by 0.6 to 1.2 V, depending on the layer, so only the mean of many is a prediction. A state's shares are as the DFT code divides it among the atoms, and another division would give other shares.", "zero_of_the_shifts": "The blank only adds HfO₂ to HfO₂, which should shift nothing, yet its vacuum step lies 0.26 ± 0.05 V from that of the stack with no layer, for an unknown cause. So the zero of these shifts is unsure by about that much, and those from the blank were mostly more negative than the measured ones. This layer's mean shift is negative from the blank and positive from the stack with no layer, so the calculation doesn't show which way it moves a threshold.", "threshold_shift_of_all_cells_V": {"mean": -0.253, "standard_error": 0.059, "cells": 126, "mean_from_the_stack_with_no_layer": 0.024}, "r2SCAN": {"vacuum_step_hafnia_less_silica_eV": 0.379, "slab_gap_eV": 0.608, "highest_filled_state_shares": {"O": 0.96, "Si": 0.0, "Hf": 0.04, "Ga": 0.0, "Ce": 0.0}, "lowest_empty_state_shares": {"O": 0.04, "Si": 0.0, "Hf": 0.0, "Ga": 0.0, "Ce": 0.96}, "threshold_shift_V": -1.295, "largest_force_left_eV_per_angstrom": 0.154, "dopants": {"Ce": {"effective_coordination_number": 4.96, "oxygen_bond_angstrom": 2.225, "share_of_its_oxygens_on_Si": 0.31, "share_of_its_oxygens_on_Hf": 0.5}, "Ga": {"effective_coordination_number": 4.1, "oxygen_bond_angstrom": 1.866, "share_of_its_oxygens_on_Si": 0.18, "share_of_its_oxygens_on_Hf": 0.82}}, "Si_O_Si_bridges": 42, "oxygens_on_one_Si": 12, "O_O_bonds": 0}, "structure_from_the_learned_potentials": {"cell_angstrom": [10.5, 10.5, 29.0], "elements": "O O O O O O O O O O Si O O Si O Si O Si Si Si O O Si O Si Si O O O O O O O O O Si Si Si Si O O O O Si Si Si Si O O O O O O Si O Si Si Si O Si Si O O O Si O O O O O O O O O Hf O O Hf O O O O Hf Hf O Hf Hf O O O O O O O Hf Hf Hf O O O Hf O O O O Hf O O O O O Hf Hf O O O O Hf O O O Hf Hf O O Hf Hf O O O Hf O Hf O O Hf Hf O Hf O Hf O O O O O O Ga Ga O O Ga Ce Ga O Ce O O O Ce O Ce O O O O", "tags": "1111110101100110011011001100011111101000000011001010110101000101010000002122121222221111211211111221122111122212122222112121221122222111112122111111111111111111111111", "positions_angstrom": [[2.053, 4.855, 10.644], [2.96, 8.696, 14.372], [9.11, 10.337, 10.837], [1.109, 0.206, 10.378], [3.582, 5.091, 12.987], [10.198, 6.445, 13.626], [4.453, 9.65, 6.77], [4.579, 6.95, 15.812], [8.537, 1.467, 6.321], [1.802, 6.867, 12.024], [2.951, 5.756, 11.673], [7.376, 3.233, 5.008], [0.946, 4.693, 7.01], [7.371, 1.548, 14.77], [5.938, 0.16, 10.631], [6.876, 3.673, 8.932], [5.668, 2.308, 6.533], [7.776, 9.811, 16.684], [1.329, 3.474, 10.404], [7.638, 4.477, 6.049], [7.73, 4.515, 10.047], [6.984, 2.13, 9.482], [7.037, 1.801, 5.794], [3.736, 7.984, 8.829], [1.463, 0.976, 11.782], [10.264, 10.247, 9.613], [4.227, 7.091, 6.422], [0.634, 2.072, 6.602], [2.06, 8.692, 6.904], [5.846, 8.11, 10.466], [6.943, 1.43, 13.202], [4.172, 6.205, 10.688], [9.444, 4.562, 15.588], [1.213, 0.646, 15.291], [9.784, 6.047, 11.093], [10.15, 5.696, 7.034], [6.004, 9.302, 11.546], [1.544, 3.213, 7.34], [5.978, 0.838, 9.181], [6.539, 0.26, 5.417], [0.088, 8.867, 8.736], [5.784, 6.479, 8.399], [7.687, 3.846, 7.547], [4.573, 2.698, 7.659], [3.624, 9.927, 13.607], [4.886, 7.153, 9.616], [0.469, 8.68, 7.154], [9.09, 5.178, 5.909], [10.156, 3.657, 10.415], [5.279, 3.87, 8.574], [5.843, 7.817, 18.285], [10.352, 9.984, 6.378], [4.126, 0.5, 14.728], [9.033, 9.346, 12.253], [9.738, 0.863, 8.508], [0.18, 6.878, 12.17], [5.798, 6.813, 6.792], [9.307, 5.037, 9.985], [4.536, 1.378, 8.615], [9.944, 0.983, 6.908], [3.575, 8.362, 7.24], [7.45, 9.01, 12.219], [6.461, 5.6, 5.963], [2.064, 2.436, 11.378], [6.073, 9.755, 6.633], [7.404, 10.284, 18.223], [9.519, 5.755, 8.527], [6.605, 8.215, 6.481], [3.15, 3.108, 6.999], [6.627, 10.364, 8.049], [1.504, 2.949, 8.927], [10.481, 7.232, 6.637], [4.575, 1.339, 22.174], [0.114, 1.473, 12.559], [1.073, 8.06, 23.564], [1.07, 9.314, 21.981], [0.674, 8.188, 15.835], [6.321, 5.475, 22.463], [9.414, 0.219, 20.227], [1.075, 6.588, 22.176], [6.321, 4.101, 23.934], [8.069, 9.316, 21.981], [9.822, 5.477, 22.464], [4.574, 2.808, 23.565], [4.58, 2.944, 16.701], [9.712, 4.021, 17.965], [1.178, 2.248, 19.887], [9.639, 2.752, 19.757], [8.072, 6.591, 22.174], [0.984, 4.14, 19.006], [2.063, 5.89, 15.435], [1.075, 4.063, 21.984], [6.301, 6.01, 20.287], [4.638, 0.656, 18.423], [2.81, 7.838, 16.194], [1.154, 6.157, 19.305], [5.541, 9.568, 19.187], [2.824, 1.661, 23.991], [2.822, 4.102, 23.942], [1.085, 0.603, 18.696], [4.512, 1.91, 20.083], [9.818, 1.662, 23.991], [2.824, 6.912, 23.992], [6.201, 2.866, 19.414], [7.509, 8.3, 16.216], [6.399, 6.708, 16.683], [6.842, 2.957, 15.412], [6.322, 9.352, 23.939], [8.073, 1.344, 22.165], [4.572, 6.591, 22.172], [8.582, 7.981, 19.118], [9.82, 0.226, 22.464], [6.332, 3.603, 17.536], [6.321, 6.91, 23.991], [9.822, 6.912, 23.99], [4.578, 9.315, 21.979], [4.569, 4.063, 21.983], [2.822, 0.226, 22.464], [10.487, 5.963, 17.568], [3.877, 8.513, 19.633], [1.071, 1.339, 22.181], [4.428, 6.506, 19.336], [4.574, 8.06, 23.563], [0.967, 8.35, 19.252], [2.823, 9.353, 23.933], [8.072, 2.81, 23.56], [9.834, 9.398, 18.828], [2.923, 0.483, 20.417], [8.072, 4.068, 21.978], [6.327, 1.659, 23.988], [8.071, 8.06, 23.565], [9.821, 4.104, 23.935], [6.325, 0.223, 22.463], [2.859, 5.736, 20.355], [3.024, 2.925, 19.516], [7.995, 1.607, 19.584], [0.166, 6.265, 15.572], [6.983, 0.293, 15.684], [1.072, 2.812, 23.568], [9.414, 9.993, 16.784], [2.823, 5.474, 22.468], [9.817, 9.353, 23.936], [9.721, 5.713, 20.207], [2.747, 6.718, 17.998], [7.764, 5.258, 17.867], [8.118, 2.551, 17.78], [4.859, 9.403, 12.655], [0.004, 9.795, 15.222], [2.38, 9.637, 19.125], [5.177, 5.286, 17.793], [2.577, 3.066, 15.008], [8.033, 6.33, 19.688], [3.97, 4.723, 15.111], [7.877, 4.361, 14.62], [9.378, 9.734, 13.766], [3.19, 1.245, 16.47], [0.386, 2.801, 16.889], [10.208, 8.366, 11.773], [6.524, 5.448, 15.098], [0.424, 2.648, 14.848], [8.428, 3.91, 12.936], [8.504, 2.159, 11.955], [2.899, 9.552, 17.252], [2.533, 0.135, 12.602], [6.312, 0.476, 20.42], [8.978, 1.759, 14.675]]}, "structure_after_r2SCAN": {"cell_angstrom": [10.5, 10.5, 29.0], "elements": "O O O O O O O O O O Si O O Si O Si O Si Si Si O O Si O Si Si O O O O O O O O O Si Si Si Si O O O O Si Si Si Si O O O O O O Si O Si Si Si O Si Si O O O Si O O O O O O O O O Hf O O Hf O O O O Hf Hf O Hf Hf O O O O O O O Hf Hf Hf O O O Hf O O O O Hf O O O O O Hf Hf O O O O Hf O O O Hf Hf O O Hf Hf O O O Hf O Hf O O Hf Hf O Hf O Hf O O O O O O Ga Ga O O Ga Ce Ga O Ce O O O Ce O Ce O O O O", "tags": "1111110101100110011011001100011111101000000011001010110101000101010000002122121222221111211211111221122111122212122222112121221122222111112122111111111111111111111111", "positions_angstrom": [[1.892, 4.944, 10.518], [2.736, 8.764, 14.25], [9.005, 10.388, 10.756], [1.04, 0.255, 10.384], [3.332, 5.044, 12.874], [10.06, 6.755, 13.526], [4.453, 9.65, 6.77], [4.303, 6.918, 15.646], [8.537, 1.467, 6.321], [1.72, 6.961, 11.9], [2.818, 5.792, 11.564], [7.376, 3.233, 5.008], [0.946, 4.693, 7.01], [7.098, 1.558, 14.561], [5.887, 0.138, 10.604], [6.876, 3.673, 8.932], [5.668, 2.308, 6.533], [7.503, 9.772, 16.445], [1.24, 3.518, 10.368], [7.638, 4.477, 6.049], [7.672, 4.572, 10.012], [6.99, 2.126, 9.473], [7.037, 1.801, 5.794], [3.736, 7.984, 8.829], [1.373, 1.073, 11.762], [10.228, 10.244, 9.606], [4.227, 7.091, 6.422], [0.634, 2.072, 6.602], [2.06, 8.692, 6.904], [5.79, 8.078, 10.504], [6.637, 1.487, 13.003], [4.102, 6.164, 10.634], [9.24, 4.632, 15.17], [0.982, 0.713, 15.276], [9.733, 5.996, 11.111], [10.15, 5.696, 7.034], [5.911, 9.306, 11.55], [1.544, 3.213, 7.34], [5.978, 0.838, 9.181], [6.539, 0.26, 5.417], [0.088, 8.867, 8.736], [5.784, 6.479, 8.399], [7.687, 3.846, 7.547], [4.573, 2.698, 7.659], [3.497, 9.982, 13.557], [4.864, 7.131, 9.613], [0.469, 8.68, 7.154], [9.09, 5.178, 5.909], [10.068, 3.632, 10.345], [5.279, 3.87, 8.574], [5.536, 7.798, 18.039], [10.352, 9.984, 6.378], [3.969, 0.538, 14.694], [8.952, 9.35, 12.118], [9.738, 0.863, 8.508], [0.104, 6.981, 12.058], [5.798, 6.813, 6.792], [9.254, 5.037, 9.971], [4.536, 1.378, 8.615], [9.944, 0.983, 6.908], [3.575, 8.362, 7.24], [7.37, 9.054, 12.207], [6.461, 5.6, 5.963], [1.987, 2.531, 11.377], [6.073, 9.755, 6.633], [7.063, 10.235, 17.955], [9.519, 5.755, 8.527], [6.605, 8.215, 6.481], [3.15, 3.108, 6.999], [6.627, 10.364, 8.049], [1.504, 2.949, 8.927], [10.481, 7.232, 6.637], [4.202, 1.246, 21.941], [0.003, 1.58, 12.481], [0.7, 7.967, 23.331], [0.697, 9.221, 21.748], [0.452, 8.235, 15.843], [5.948, 5.382, 22.23], [9.051, 0.171, 20.016], [0.702, 6.495, 21.943], [5.948, 4.008, 23.701], [7.696, 9.223, 21.748], [9.449, 5.384, 22.231], [4.201, 2.715, 23.332], [4.379, 3.009, 16.384], [9.307, 4.095, 18.061], [0.836, 2.181, 19.602], [9.328, 2.706, 19.708], [7.699, 6.498, 21.941], [0.677, 4.147, 18.953], [1.777, 5.941, 15.281], [0.702, 3.97, 21.751], [5.99, 6.012, 20.078], [4.4, 0.788, 18.144], [2.578, 7.861, 16.04], [0.896, 6.157, 19.104], [5.19, 9.602, 18.823], [2.451, 1.568, 23.758], [2.449, 4.009, 23.709], [0.701, 0.49, 18.464], [4.164, 1.944, 19.874], [9.444, 1.569, 23.758], [2.451, 6.819, 23.759], [5.85, 2.896, 19.294], [7.287, 8.244, 15.994], [6.167, 6.651, 16.489], [6.695, 2.954, 15.29], [5.949, 9.259, 23.706], [7.7, 1.251, 21.932], [4.199, 6.498, 21.939], [8.302, 8.018, 18.975], [9.447, 0.133, 22.232], [6.063, 3.583, 17.382], [5.948, 6.816, 23.758], [9.449, 6.819, 23.757], [4.205, 9.222, 21.746], [4.196, 3.97, 21.75], [2.449, 0.133, 22.231], [10.18, 5.916, 17.415], [3.591, 8.508, 19.43], [0.698, 1.246, 21.948], [4.138, 6.508, 19.125], [4.201, 7.967, 23.33], [0.659, 8.313, 19.055], [2.45, 9.26, 23.7], [7.699, 2.717, 23.327], [9.568, 9.422, 18.596], [2.573, 0.48, 20.172], [7.699, 3.975, 21.745], [5.954, 1.566, 23.755], [7.698, 7.967, 23.332], [9.448, 4.011, 23.702], [5.952, 0.13, 22.23], [2.582, 5.686, 20.131], [2.69, 2.714, 18.925], [7.651, 1.599, 19.516], [-0.107, 6.324, 15.454], [6.752, 0.247, 15.408], [0.699, 2.719, 23.335], [9.125, 10.017, 16.572], [2.45, 5.381, 22.235], [9.444, 9.26, 23.703], [9.289, 5.597, 19.958], [2.446, 6.695, 17.812], [7.439, 5.159, 17.398], [7.808, 2.534, 17.748], [4.745, 9.423, 12.634], [-0.149, 9.813, 15.126], [2.061, 9.587, 18.933], [4.87, 5.263, 17.595], [2.232, 3.129, 15.014], [7.72, 6.576, 19.86], [3.691, 4.75, 15.017], [7.578, 4.412, 14.416], [9.408, 9.761, 13.574], [2.953, 1.326, 16.406], [-0.07, 2.842, 16.923], [10.079, 8.396, 11.489], [6.182, 5.466, 14.818], [0.109, 2.699, 14.881], [8.091, 3.929, 12.716], [8.37, 2.125, 11.917], [2.754, 9.544, 17.129], [2.452, 0.234, 12.553], [5.91, 0.415, 20.175], [8.702, 1.731, 14.338]]}, "run_times": ["melt and quench of 2 cells with the learned potential PET-MAD, 64 runs (166 atoms): 2,570 to 5,156 s each on 4 vCPUs (AMD EPYC, Intel Xeon).", "r²SCAN relaxation, 128 runs (166 atoms): 388 to 4,850 s each on 16 vCPUs (AMD EPYC, Intel Xeon).", "HSE06 single point, 4 runs (166 atoms): 879 to 1,239 s each on 16 vCPUs (AMD EPYC, Intel Xeon)."]}